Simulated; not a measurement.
{"film": "amorphous In–Ga–Zn oxide (In:Ga:Zn = 2:1:1)", "defect": "one added H", "method": "Plane-wave PAW DFT in VASP 6.6.1, with the potentials In_d, Ga_d_GW, Zn, O and H, at 450 eV, in a periodic amorphous cell of about 72 metal atoms, made self-consistent at the one k-point (¼, ¼, ¼). Each run begins with a rough one in PBEsol, which in a charged cell gives a BRMIX warning, as it starts from neutral atoms. Every run is a single point at a structure that r²SCAN relaxed in our DFT code, in a cell that a learned potential had quenched. A defect's structure is a minimum from a search about one site. It needn't be the lowest there, nor its charge the stable one. The cell has one defect for about 100 O, and a uniform background cancels any charge. Its O are matched to the perfect film's by the least movement, which also names any vacant site, and a distance from the defect is from the nearest of that site and its H. r²SCAN and LAK are meta-GGAs, and HSE06 is a screened hybrid. A quadrupole coupling, as NMR sees it, is C_Q = eQV_zz/h, where V_zz is the largest principal value in size of the electric field gradient at the nucleus, with the atoms at rest and no spin. η is that tensor's asymmetry, from 0 to 1, and near 1 the sign of C_Q means little. Q is 2.85783 for ²H, −25.58 for ¹⁷O, 772 for ¹¹⁵In, 107 for ⁷¹Ga and 122 for ⁶⁷Zn, in mb (Pyykkö, Mol. Phys. 116, 1328, 2018), the last good to 8%. The cores are frozen, so their polarisation is left out. The atoms described are any H, any hydroxyl's O, the nearest metal to any H on metal and, where electrons are trapped, the nearby metal or pair of metals whose spheres gain most s electrons in r²SCAN. Beside an H, those must also match the metals that hold the electrons in our DFT code. If that leaves no O or no metal, the most changed one is added, which is that within 4 Å whose 1s level the defect moves most, up or down. In, Ga and Zn count as bonded to O within 2.65, 2.35 and 2.5 Å, and to H within 2.45, 2.2 and 2.25, and H to O within 1.3.", "film's_making": "The film is modelled by 8 cubic, periodic and stoichiometric cells of 171 atoms, with no surface and no hydrogen of their own. A learned potential cooled each from a melt, at 10 K/ps from 1,900 to 700 K, at no pressure. r²SCAN relaxed the cells to zero pressure, though a cube keeps a shear stress of about 1 GPa, and aged them: it put a vacancy (neutral, and +2) or a proton at each O, or a hydride beside each metal atom, relaxed, undid that and relaxed again, and kept any form that was over 0.04 eV lower with no O–O or metal–metal bond. A wider search can still find lower ones. A sputtered or ALD film isn't made so, and its structure may differ.", "known_errors": "Against PySCF's r²SCAN with all electrons in 11 small molecules, the gradients at In, Ga and Zn were on average 10 to 12% too small with the usual potentials, and 2 to 4% with semicore ones, which free the next s and p shells. With either they were about 4% too small at O, and 3% too large at H. In four cells of amorphous InGaZnO₄, semicore potentials raised In's by 10%, Ga's by 9% and Zn's by 4%. No value here is corrected for that. In five defects' cells with the usual potentials, a cutoff of 600 eV or four k-points moved an element's in r²SCAN by under 1% on average. No larger cell was tried, and no second code has repeated a film.", "lab_check": "Against seven measured couplings of Zn, Ga and O in crystalline oxides and hydroxides, r²SCAN's median miss was 20%, which misses our bar of 15%, LAK's 20% and HSE06's 18%. r²SCAN's were 20 to 26% too small at three Ga, 43% at the one Zn, and up to 17% too large at three O. With semicore potentials, which we tried afterwards, its median miss was 18%. We found none at In or H, or in a film.", "series": "Quadrupole couplings: added H atoms in amorphous In–Ga–Zn oxide (In:Ga:Zn = 2:1:1)", "cell": {"name": "cell 5, site 77", "atoms_with_no_defect": "In36 Ga18 Zn18 O99", "side_Å": 13.19, "film's_density_g/cm³": 6.1}, "charge": "−1", "hydrogen_is": "a hydroxyl", "atoms_within_4_Å_of_the_defect_or_described_below,_by_their_numbers_in_this_cell,_xyz_in_Å": "H 171: 0.00 0.00 0.00; O 125: 0.84 0.01 0.50; Ga 36: 0.97 -1.82 1.08; Zn 68: 0.74 1.66 1.65; O 99: -0.78 -2.24 0.86; O 101: 1.16 -0.42 -2.35; In 5: 2.32 0.83 -1.05; In 13: -2.30 1.51 -0.39; Zn 71: -2.45 -1.33 0.42; O 77: -0.69 2.64 0.76; In 26: -0.52 0.81 -2.69; O 158: -2.86 -0.65 -1.39; O 131: -3.03 0.44 1.28; O 97: -0.51 0.69 3.26; O 112: 1.03 2.36 -2.19; O 93: 1.91 -2.79 -0.14; O 85: 2.46 2.32 0.62; Zn 60: -0.31 3.35 -1.10; O 134: 1.69 -1.88 2.76; O 118: 3.75 -0.24 0.14; Zn 70: 0.47 -3.66 -1.32", "about_this_form": ["In r²SCAN this form's highest filled level lies over the conduction edge or within 0.3 eV of it, so in a larger cell the band may take its electrons.", "Its H is bonded as at charge +1, and metals nearby trap the two further electrons. Except in Ga-rich films with no In, such forms nearly always lie over their site's form at +1 in HSE06, even with the Fermi level at the conduction edge.", "The film doesn't go back once this defect is undone, so its changes include a lasting rearrangement."], "nuclei": [{"nucleus": "²H of atom 171", "is": "a hydroxyl's H", "neighbours_(and_how_many_O_each_metal_has)": "nearest O at 0.974 and 2.52 Å; its O has Ga at 1.93 Å (4 O), Zn at 2.01 Å (5 O), In at 2.30 Å (6 O)", "C_Q_MHz": {"r²SCAN": 0.277, "LAK": 0.276, "HSE06": 0.278}, "η": {"r²SCAN": 0.04, "LAK": 0.04, "HSE06": 0.04}}, {"nucleus": "¹⁷O of atom 125", "is": "a hydroxyl's O", "neighbours_(and_how_many_O_each_metal_has)": "Ga at 1.93 Å (4 O), Zn at 2.01 Å (5 O), In at 2.30 Å (6 O); H at 0.974 Å", "from_the_defect_Å": 0.97, "in_the_perfect_film": "Ga at 1.82 Å (4 O), Zn at 1.88 Å (5 O), In at 2.10 Å (6 O)", "moved_from_there_Å": 0.15, "in_the_perfect_film_in_r²SCAN": {"C_Q_MHz": 3.66, "η": 0.53}, "C_Q_MHz": {"r²SCAN": -6.18, "LAK": -6.48, "HSE06": -6.1}, "η": {"r²SCAN": 0.54, "LAK": 0.48, "HSE06": 0.57}}, {"nucleus": "¹¹⁵In of atom 26", "is": "a metal with a share of the trapped electrons", "neighbours": "O at 2.10, 2.19, 2.20 and 2.24 Å; nearest metal In at 2.99 Å", "from_the_defect_Å": 2.86, "in_the_perfect_film": "O at 2.07, 2.16, 2.18, 2.19 and 2.20 Å; nearest metal Zn at 3.15 Å", "moved_from_there_Å": 0.15, "s_electrons_gained_in_r²SCAN": 0.12, "in_the_perfect_film_in_r²SCAN": {"C_Q_MHz": 170, "η": 0.87}, "C_Q_MHz": {"r²SCAN": 132, "LAK": 138, "HSE06": 142}, "η": {"r²SCAN": 0.54, "LAK": 0.54, "HSE06": 0.55}}, {"nucleus": "¹¹⁵In of atom 13", "is": "a metal with a share of the trapped electrons", "neighbours": "O at 2.11, 2.17, 2.28, 2.40 and 2.44 Å; nearest metal Zn at 2.81 Å", "from_the_defect_Å": 2.78, "in_the_perfect_film": "O at 2.10, 2.13, 2.17, 2.22, 2.27 and 2.37 Å; nearest metal Zn at 2.99 Å", "moved_from_there_Å": 0.85, "s_electrons_gained_in_r²SCAN": 0.09, "in_the_perfect_film_in_r²SCAN": {"C_Q_MHz": -225, "η": 0.63}, "C_Q_MHz": {"r²SCAN": -260, "LAK": -258, "HSE06": -273}, "η": {"r²SCAN": 0.45, "LAK": 0.52, "HSE06": 0.49}}], "other_atoms_within_4_Å": {"columns": "the atom (and its neighbours), its distance from the defect in Å, C_Q in MHz in the perfect film in r²SCAN, the same here in r²SCAN, LAK and HSE06, and η here in r²SCAN", "rows": ["Ga 36 (4 O) 2.33 -6.2 22.7 22.8 23.5 0.09", "Zn 68 (5 O) 2.45 -25.0 -10.8 -11.0 -10.9 0.77", "O 99 (InGaZn) 2.52 4.86 4.47 4.20 4.66 0.76", "O 101 (In3) 2.65 4.93 4.57 4.08 4.86 0.20", "In 5 (6 O) 2.68 209 142 139 149 0.55", "Zn 71 (4 O) 2.82 -17.5 -14.7 -15.0 -15.3 0.73", "O 77 (In2Zn2) 2.83 2.22 -2.35 -2.15 -2.51 0.22", "O 158 (In3Zn) 3.25 -3.16 3.33 3.17 3.79 0.25", "O 131 (In2Zn2) 3.32 0.90 1.50 1.43 -1.54 0.93", "O 97 (InGaZn2) 3.37 1.24 0.99 0.97 1.01 0.92", "O 112 (In2GaZn) 3.38 -3.98 -3.51 -3.30 -3.54 0.38", "O 93 (InGaZn2, was InGaZn) 3.39 4.18 3.28 3.05 3.45 0.34", "O 85 (In2Zn2) 3.43 -4.35 -3.28 -3.08 -3.48 0.14", "Zn 60 (4 O) 3.54 17.3 16.1 16.6 16.6 0.97", "O 134 (In2Ga) 3.74 4.51 4.26 3.98 4.42 0.42", "O 118 (In2Zn) 3.76 5.16 5.50 5.10 5.76 0.83", "Zn 70 (4 O) 3.92 -9.7 -12.3 -12.6 -12.8 0.88"]}, "run_times": ["r²SCAN ground state, with core levels and field gradients, in VASP, 2 runs (171 to 172 atoms): 664 to 950 s each on 16 vCPUs (AMD EPYC, Intel Xeon).", "LAK ground state, with core levels and field gradients, in VASP (172 atoms): 760 s on 16 vCPUs (Intel Xeon).", "HSE06 ground state, with core levels and field gradients, in VASP (172 atoms): 4,012 s on 16 vCPUs (AMD EPYC)."]}